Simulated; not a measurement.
{"formula": "MgTa2O6", "space_group": "Pbcn", "property": "band gap under pressure", "method": {"name": "r²SCAN, from cells of slightly less and more volume with the shape and atoms relaxed, at 0 K", "program": "dft", "known_error": "In our tests of r²SCAN on nine mostly stiff crystals without moments, the gap's dE/d ln V was on average 1.0 eV from the measured one and its dE/dP 7 meV per GPa, though a soft crystal's error per GPa can be many times that."}, "notes": ["The slopes leave out spin–orbit coupling, which can change them.", "The remaining notes are on the crystal's structure and ground state.", "In a wide-gap oxide of Ti, V, Nb, Ta, Mo or W, the gap in r²SCAN is typically 0 to 15% below the measured edge of absorption, by our tests."], "caution": "Some of these results are doubtful; see the notes after them.", "structure": {"cell": {"a": 14.19, "b": 5.713, "c": 5.038}, "sites": [["Mg", "4c", 0, 0.1606, 0.25], ["Ta", "8d", 0.1598, 0.3215, 0.7424], ["O", "8d", 0.0793, 0.1155, 0.5902], ["O", "8d", 0.0962, 0.3952, 0.0712], ["O", "8d", 0.2442, 0.3745, 0.4176]], "relaxed_in": "r²SCAN", "starting_structure": "a guess, made by putting other elements into another crystal's structure, and relaxing or resizing it with learned potentials"}, "values": {"gap_slope_with_pressure_meV_per_GPa": 6.9, "gap_slope_with_log_volume_eV": -1.06, "least_direct_gap_slope_with_log_volume_eV": -0.84, "hydrostatic_bulk_modulus_GPa": 155}, "measured": ["Measured on MgTa2O6 (P42/mnm): bulk modulus 205.8 GPa (powder, high-pressure synchrotron X-ray diffraction)."], "ground_state": {"method": "r²SCAN", "program": "dft", "energy_above_hull_meV_per_atom": 0, "band_gap_eV": 4.68, "band_gap_with_spin_orbit_eV": 4.65, "magnetic_order": "none"}, "notes_on_the_results": {"notes": ["With 2% less and more volume (steps of 0.02 in ln V), and the shape and atoms relaxed, the pressure changes by +3.25 and −2.95 GPa, which is a bulk modulus of 155 GPa. Each 1% of volume changes a by 0.32%, b by 0.41% and c by 0.27%.", "The r²SCAN gap changes by +23 meV when squeezed and by −19 meV when stretched, so dE/d ln V is −1.06 eV and dE/dP is 6.9 meV per GPa.", "The least direct gap changes by +16 meV when squeezed and by −17 meV when stretched, so its dE/d ln V is −0.84 eV and its dE/dP is 5.4 meV per GPa.", "A slope of under 1 eV in the volume is within the method's error, so even its sign is unsure."]}, "run_times": {"this_property": ["r²SCAN relaxation in a fixed cell, 6 runs (36 atoms, 100 k-points): from 24 s (3 steps) to 44 s (5 steps) on 16 vCPUs (AMD EPYC), summing to 3.2 min.", "r²SCAN single point with band energies, 3 runs (36 atoms, 24 k-points, bands at 55 k-points): 14 to 19 s each on 16 vCPUs (AMD EPYC), summing to 50 s.", "Together these used 64 vCPU-minutes."]}}